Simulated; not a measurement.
{"step": "Sc(MeCp)3* → Sc(MeCp)2* + (MeCp)*", "covered_by": "CH3*, 14 in the cell, or 6.9 a nm²", "abbreviations": {"MeCp": "methylcyclopentadienyl, C6H7"}, "face": "Al₃Sc(111)", "about": "Part of a network of reactions for the thermal atomic layer deposition of Al3Sc on itself. The slab was cut from the crystal at rev-vdW-DF2's lattice (a = 4.094 Å), and is 7.3 Å thick, with its lowest 50% of atoms held and Al and Sc outermost. In rev-vdW-DF2 it had the lowest surface energy of 9 endings of 5 low-index faces that aren't polar, each in its smallest cell, at chemical potentials midway between those of the film's equilibria with its two neighbouring solids. In rev-vdW-DF2's tests of this slab with Cl, CO and an adatom, a finer k-mesh than the energies' moved an energy of adsorption by up to 0.03 eV (2.3%), a wider cell (where the site was the same) by 0.04 eV (2.8%), and more held layers by 0.11 eV (7.6%), where the percentages are of those energies' mean size.", "method": "Plane-wave PAW DFT in our DFT code. rev-vdW-DF2 made the structures and vibrations, from starts that learned potentials proposed, and r²SCAN+rVV10, optB88-vdW and RPBE are single points on those structures. optB88-vdW is close kin to rev-vdW-DF2, so their agreement shows little. RPBE has no dispersion, so it binds large fragments too weakly, to the slab and to each other. A star marks what is adsorbed. Energies are electronic, with no zero-point energy unless they say so. PET-MAD ran with D3 dispersion. The slab is Al84Sc28, with its lowest 56 atoms held, in a cell of 2.03 nm² by 30 Å, with a dipole correction. Its k-mesh is 2×2 shifted for structures and 2×2 shifted for energies, which are extrapolated from a Gaussian smearing of 0.2 eV. Each energy had a search for lower electronic states. rev-vdW-DF2's also tested for a magnet, and the other methods have spin only where it found one. In a bond or a structure the slab's atoms are marked (s) and the layer's (l), and z is from the slab's highest atom under the layer alone. Atoms count as bonded within 1.22 times the sum of their covalent radii plus 0.1 Å, and hollows of different stacking aren't told apart. Wavenumbers are with the slab held still, so by the reduced mass the stretch of a bond to one of its atoms is too low, by up to about half where that atom is much the lighter. The layer is held still too, so the stretch of a heavy atom's bond to one of its light atoms can be several times too low. The layer's copies are spectators, and whatever the equation names is added to them. Every structure has that same count, which stay whole on the slab but are arranged anew, and its energy is taken against the layer alone, as its own search arranged it, which needn't be the lowest way. What is added can squeeze the spectators into the rest of a small cell, which can cost more than on a wide face at this coverage. Only a metal atom that is added, bare or in a complex, may bond to spectators, and not if one of its ligands is their like. Any other bond to one counts as another species, and so as another step. Whether such a layer would form, or last at a process's temperature, isn't tested here. Each reactant and product is at its lowest found, in a cell of its own with the whole layer. But Sc(MeCp)3* was sought by landing the free molecule, so a lower form may lie behind a barrier. A path may pass through such a form, and the values still count from the given one.", "the_layer_alone_in_rev-vdW-DF2": {"copies_by_their_bonds": {"C to 1 Al and 1 Sc": 14}}, "search": "The learned potential PET-MAD began 32 scans, tried tops in 32 further arrangements of the spectators, and refined the lowest. DFT tried 4 of its lowest paths, and a lower one may exist. Moves between sites, of the spectators too, are taken to be faster than the step.", "known_errors": ["Against 15 barriers of small molecules on Ru, Rh, Ir and NiAl, derived from measurements (three are those of functionals that match molecular beams, one of them RPBE), the mean absolute error was 0.41 eV (46% of the mean size) in rev-vdW-DF2, 0.50 (55%) in r²SCAN+rVV10, 0.35 (39%) in optB88-vdW and 0.16 (18%) in RPBE. On average rev-vdW-DF2 put the 7 from the gas 0.56 eV (77%) too low, the 5 splittings on the surface 0.29 eV (31%) too low and the 3 recombinations 0.28 eV (22%) too high. In rev-vdW-DF2, 29 differences between them of over 0.2 eV (0.87 on average) were 58% off, and 86% had the right sign. So rev-vdW-DF2 missed our pass mark (0.2 eV and 25%, with differences under 50% off and 85% right in sign). RPBE met it. Trends between faces are barely tested. No measured case had a halogen, a precursor or a large ligand, or was on Mo or a silicide.", "In all 26 whole reactions that were checked against tabulated enthalpies (of metal halides, carbonyls and RuO₄), all four methods put the way from the gaseous precursor to the film too far uphill, by a mean 1.6 to 1.9 eV a molecule (47% to 57% of the mean size). Their spread doesn't show this error, and how it's shared among the steps is unknown.", "That check is of clean faces. Among spectators only two values were checked, water's binding among O on Ru and CO's barrier to burning among O on Rh (with 0.44 of a layer, against the measured 0.5), and the mean absolute error was 0.18 eV (20% of the mean size) in rev-vdW-DF2, 0.33 (37%) in r²SCAN+rVV10, 0.18 (21%) in optB88-vdW and 0.27 (30%) in RPBE. These are too few for a pass.", "A lower arrangement may exist. A fragment that is no step's reactant has seldom had such a start.", "Of 161 random states and tops on covered faces, a search twice as long from another seed found one lower by over 0.1 eV for 29 (18%), by 1.12 eV at most, and only a higher one for 25. It found one for 1 of the 2 that had none.", "In 14 random cases with no spin in the narrower cells, VASP's r²SCAN+rVV10 gave the saddles' heights over their two ends within 0.008 eV of this program's on average (1.0% of their mean size), and 0.04 eV at worst."], "outcome": "On the lowest proposed path DFT couldn't converge this step's saddle, so the barrier is only an estimate, which may be too high or too low. The top is no stationary point: DFT relaxed it with its reacting coordinates held where PET-MAD's path was highest, and with springs on any other bond within the adsorbate that was about to part. Its distances from the slab were held too, as a first relaxation slid away from that point or was otherwise unsound. ", "in_rev-vdW-DF2": {"apart": {"Sc(MeCp)3*": "it lies clear of the slab"}, "at_the_top": {"bonds_to_the_slab_Å": {"C19–Sc(s)": [2.66], "C20–Sc(s)": [2.65], "C22–Al(s)": [2.5], "C22–Sc(s)": [2.54], "C24–Al(s)": [2.24], "C24–Sc(s)": [2.43], "C26–Sc(s)": [2.51]}, "own_bonds_Å": {"Sc1–C6": 2.46, "C2–C6": 1.5, "Sc1–C7": 2.45, "C6–C7": 1.42, "Sc1–C9": 2.42, "C7–C9": 1.42, "Sc1–C11": 2.39, "C9–C11": 1.43, "Sc1–C13": 2.41, "C6–C13": 1.42, "C11–C13": 1.43, "C15–C19": 1.49, "C19–C20": 1.42, "C20–C22": 1.43, "C22–C24": 1.48, "C19–C26": 1.41, "C24–C26": 1.46, "Sc1–C32": 2.45, "C28–C32": 1.5, "Sc1–C33": 2.39, "C32–C33": 1.43, "Sc1–C35": 2.41, "C33–C35": 1.43, "Sc1–C37": 2.44, "C35–C37": 1.42, "Sc1–C39": 2.46, "C32–C39": 1.42, "C37–C39": 1.42}, "bader_charge_e": -0.84, "bader_charges_e": {"Sc1": 1.54, "C2": 0.04, "C6": -0.12, "C7": -0.15, "C9": -0.18, "C11": -0.21, "C13": -0.2, "C15": 0.02, "C19": -0.08, "C20": -0.14, "C22": -0.33, "C24": -0.5, "C26": -0.2, "C28": 0.03, "C32": -0.13, "C33": -0.18, "C35": -0.18, "C37": -0.18, "C39": -0.17}, "work_function_eV": {"the_layer_alone": 3.52, "with_it": 2.91}, "moment_of_the_cell_μB": 0.7, "wavenumbers_cm-1": "14 28 41 46 47 59 66 76 78 82 104 111 122 124 133 156 157 177 186 217 250 263 287 316 326 327 338 341 359 417 561 572 598 601 602 610 612 620 625 640 684 712 726 741 747 758 771 804 810 823 837 846 848 852 910 918 920 943 959 961 970 992 1008 1009 1011 1014 1016 1026 1032 1035 1046 1049 1185 1190 1213 1218 1222 1224 1250 1320 1330 1338 1343 1355 1358 1363 1367 1370 1382 1387 1420 1427 1433 1437 1446 1450 1465 1470 1473 2912 2926 2934 2959 2977 2987 2990 3015 3028 3047 3053 3097 3100 3107 3112 3118 3120 3122 3125 3133 3139", "to_the_nearest_spectators_Å": ["H25–H(l) 1.95", "H25–H(l) 2.02", "H21–H(l) 2.18"]}}, "notes": ["Sc(MeCp)3* is bound differently on the clean face (C to 1 Sc (×5)), so the two faces' values are of unlike states.", "The clean face's top is no saddle.", "In RPBE the reactant lies above the free molecule at this structure, so barriers and rates from that state mean little there."], "run_times": ["a search for a fragment's layers with the learned potential PET-MAD (224 atoms): 5,656 s on 16 vCPUs (AMD EPYC).", "anneals by molecular dynamics, and relaxations with a learned potential, and not DFT (168 atoms): 98 s on one shared H100.", "relaxations with a learned potential, and not DFT (168 atoms): 2 s on one shared H100.", "rev-vdW-DF2 relaxation of a slab in our DFT code, 4 runs (168 atoms): 112 to 156 s each on 16 vCPUs (AMD EPYC, Intel Xeon).", "rev-vdW-DF2 single point on a slab in our DFT code, with a search for lower electronic states, 4 runs (168 to 208 atoms): 53 to 630 s each on 16 vCPUs (AMD EPYC, Intel Xeon).", "a search for a fragment's poses with the learned potential PET-MAD (152 atoms): 3,182 s on 16 vCPUs (AMD EPYC).", "a search for a step's saddles with the learned potential PET-MAD, 2 runs (152 to 208 atoms): 4,081 to 5,645 s each on 16 vCPUs (AMD EPYC).", "a search for a fragment's poses among spectators with the learned potential PET-MAD (208 atoms): 1,564 s on 16 vCPUs (AMD EPYC).", "rev-vdW-DF2 search for a saddle and its ends in our DFT code, with the learned potential PET-MAD choosing the steps, 2 runs (208 atoms): 6,816 to 12,047 s each on 16 vCPUs (AMD EPYC, Intel Xeon).", "r²SCAN+rVV10 single point on a slab in our DFT code, with a search for lower electronic states, 2 runs (168 to 208 atoms): 235 to 764 s each on 16 vCPUs (Intel Xeon).", "optB88-vdW single point on a slab in our DFT code, with a search for lower electronic states, 2 runs (168 to 208 atoms): 75 to 545 s each on 16 vCPUs (Intel Xeon).", "RPBE single point on a slab in our DFT code, with a search for lower electronic states, 2 runs (168 to 208 atoms): 68 to 303 s each on 16 vCPUs (AMD EPYC, Intel Xeon).", "rev-vdW-DF2 relaxation of a held top in our DFT code, with the learned potential PET-MAD choosing the steps, 2 runs (208 atoms): 304 to 417 s each on 16 vCPUs (AMD EPYC, Intel Xeon).", "rev-vdW-DF2 force constants of an adsorbate by finite differences in our DFT code, 7 runs (208 atoms): 2,274 to 7,608 s each on 16 vCPUs (Intel Xeon)."]}